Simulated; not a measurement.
{"formula": "ZrAlB4", "space_group": "P6/mmm", "property": "electric field gradients and quadrupole couplings", "method": {"name": "r²SCAN", "program": "dft", "known_error": "In our tests on 74 crystals, 83 quadrupole couplings of various elements lay typically 10% from the measured ones, and within 25% four times in five, though small ones can be far off."}, "notes": ["The gradients are for atoms at rest. Vzz is the tensor's principal value of largest size. A coupling is the size of eQVzz/h, for the isotope's tabulated quadrupole moment Q (Stone, IAEA, INDC(NDS)-0833, 2021)."], "caution": "Some of these results are doubtful; see the notes after them.", "structure": {"cell": {"a": 3.053, "c": 6.971}, "sites": [["Zr", "1a", 0, 0, 0], ["Al", "1b", 0, 0, 0.5], ["B", "4h", "1/3", "2/3", 0.2692]], "relaxed_in": "r²SCAN", "starting_structure": "a calculated one from the Open Quantum Materials Database"}, "values": {"sites": {"Zr": {"Vzz_1e21_V_per_m2": 1.98, "asymmetry": 0.0, "isotope": "91Zr", "quadrupole_coupling_size_MHz": 8.43, "highest_NQR_line_MHz": 2.53}, "Al": {"Vzz_1e21_V_per_m2": 0.51, "asymmetry": 0.0, "Vzz_axis": "along c", "isotope": "27Al", "quadrupole_coupling_size_MHz": 1.82, "highest_NQR_line_MHz": 0.546}, "B": {"Vzz_1e21_V_per_m2": 0.64, "asymmetry": 0.0, "isotope": "11B", "quadrupole_coupling_size_MHz": 0.626, "highest_NQR_line_MHz": 0.313}}}, "ground_state": {"method": "r²SCAN", "program": "dft", "energy_above_hull_meV_per_atom": 82, "magnetic_order": "none"}, "notes_on_the_results": {"notes": ["By Löwdin's projections, Al's p orbital along the axis of Vzz holds 0.43 electrons, and the two across it 0.50 each on average. These counts move charge from anions to cations, so they compare only between sites with like neighbours, and to about 0.03 electron. In our tests an imbalance of under 0.2 electron followed the gradient poorly.", "At Zr and B, a coarser mesh of k-points may change the gradient by up to a quarter, or by 0.04 × 10²¹ V/m² where it is small."]}, "run_times": {"this_property": ["r²SCAN single point with electric field gradients, 2 runs (6 atoms): 7 s (3,969 k-points) and 15 s (8,748 k-points) on 4 vCPUs (AMD EPYC).", "r²SCAN single point (6 atoms, 1,792 k-points): 6 s on 4 vCPUs (AMD EPYC).", "Together these used 1.9 vCPU-minutes."]}}